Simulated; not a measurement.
{"formula": "TbVB4", "space_group": "Pbam", "property": "orbital make-up of the electronic states", "method": {"name": "r²SCAN, with Löwdin's projections of the states", "program": "our DFT code", "known_error": "In our tests on 61 crystals, our DFT code and VASP agreed within 0.05 eV on a centre and 1 point on a share nine times in ten, but another choice of orbitals often changes a share by 10 to 60% of itself, and typically moves a centre by 0.1 eV, or by 0.3 for an early metal's d and 0.7 for a metal's p."}, "notes": ["Our DFT code projects the states on free atoms' orbitals, made orthogonal by Löwdin's method, and our own script averages over energy, so counts and shares are approximate.", "A shell's centre is the mean energy of the middle 80% of its filled states, over all its element's atoms, and its marks are the means around their 10% and 90% points. Its count includes its share of the bonds, so a formally empty shell has one too.", "Energies are from the Fermi level, and states are counted down to −17 eV. A shell may have gaps between its marks, so its centre is a mean and needn't be a level. Weight in a distant band can pull a mark far out, and the centre too.", "Densities of states are of both spins, and are converged to about 5%, except beside narrow peaks and in dips. Those at the Fermi level are averaged over about 0.1 eV, so beside a steep edge they take in its tail.", "The rest of the states lies in shells that aren't named, such as most elements' outer s, or in no orbital, as between the atoms. Most metals' empty p shells aren't projected on, so their neighbours' counts and shares take in part of that weight.", "The d shell of Tb is wide enough to take in part of the neighbours' states, so its weight in the filled states and at the Fermi level can be too high.", "The remaining notes are on the crystal's structure and ground state.", "Tb is calculated as trivalent, with its 4f electrons held in the core, so their moment and levels are left out. Its PAW file is pslibrary's, regenerated with an added f projector that was set by agreement with VASP."], "structure": {"cell": {"a": 6.011, "b": 11.636, "c": 3.45}, "sites": [["Tb", "4g", 0.1238, 0.1515, 0], ["V", "4g", 0.1264, 0.4175, 0], ["B", "4h", 0.0235, 0.6915, 0.5], ["B", "4h", 0.1143, 0.5471, 0.5], ["B", "4h", 0.1368, 0.9674, 0.5], ["B", "4h", 0.2153, 0.8148, 0.5]], "relaxed_in": "r²SCAN", "starting_structure": "a calculated one from the Materials Project"}, "values": {"filled_shells": {"Tb 5d": {"electrons_per_atom": 2.1, "centre_eV": -3.56, "lower_mark_eV": -9.2, "upper_mark_eV": -0.6}, "V 3d": {"electrons_per_atom": 3.7, "centre_eV": -2.18, "lower_mark_eV": -6.3, "upper_mark_eV": -0.4}, "B 2p": {"electrons_per_atom": 2.5, "centre_eV": -4.01, "lower_mark_eV": -8.8, "upper_mark_eV": -1.5}}, "states_at_the_fermi_level_per_eV_per_atom": 0.18, "mean_states_per_eV_per_atom_in_ranges_from_the_fermi_level": {"−1.5 to 0 eV": 0.33, "−0.3 to 0 eV": 0.19, "0 to 0.3 eV": 0.24, "0 to 1.5 eV": 0.27}, "shares_at_the_fermi_level_percent": {"V 3d": 59, "B 2p": 20, "Tb 5d": 17, "the rest": 4}, "states_at_the_fermi_level_per_eV_per_atom_of_its_element": {"Tb 5d": 0.18, "V 3d": 0.62, "B 2p": 0.054}}, "ground_state": {"method": "r²SCAN", "program": "our DFT code", "energy_above_hull_meV_per_atom": 0, "magnetic_order_without_4f_moments": "none"}, "notes_on_the_results": {"notes": ["Within 1.5 eV of the Fermi level the density of states, per eV and atom and averaged over about 0.1 eV, is highest (0.47) at the upper end of that range. Within 1.5 eV of the Fermi level it is lowest (0.053) at +0.65 eV."]}, "run_times": {"this_property": ["Our DFT code, r²SCAN single point with density of states (24 atoms, 180 k-points, 1,254-point k-mesh for the density of states): 49 s on 16 vCPUs (AMD EPYC)."]}}